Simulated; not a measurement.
{"formula": "NiFe2O4", "space_group": "Imma", "property": "Bader charges", "method": {"name": "r²SCAN+U (U = 2.4 eV on Ni and 2.5 eV on Fe), with Bader's analysis of the density", "program": "our DFT code", "known_error": "In our tests on over 100 crystals, our DFT code's and VASP's mean charges of an element differed by 0.01 e in the median, and by about 0.3 e at most, in perchlorates, where our DFT code's match a calculation with all the electrons."}, "notes": ["Sites are numbered by element in the order of the structure's list, and are given only where an element's atoms differ by 0.05 e or more.", "A Bader charge is not an oxidation state: in a salt it's usually smaller, and in an alloy it also counts how the atoms share the space.", "Our own script averages the atoms' charges, and gives any maximum of the density on a bond between two like atoms of a non-metal or metalloid to those atoms.", "The remaining notes are on the crystal's structure and ground state.", "In our tests on oxides, the gap in r²SCAN with a U missed measured ones by 0.5 eV on average, and was about as often too wide as too narrow.", "r²SCAN+U can choose the wrong magnetic order, or give one to a crystal that really has none."], "values": {"mean_charges_e": {"Ni": 1.32, "Fe": 1.87, "O": -1.27}, "charges_of_unlike_sites_e": {"Fe1": 1.92, "Fe2": 1.82}, "mean_basin_volumes_Å3": {"Ni": 8.4, "Fe": 8.4, "O": 11.9}}, "structure": {"cell": {"a": 5.931, "b": 5.904, "c": 8.333}, "sites": [["Ni", "4a", 0, 0, 0], ["Fe", "4c", 0.25, 0.25, 0.25], ["Fe", "4e", 0, 0.25, 0.6211], ["O", "8h", 0, 0.0145, 0.2481], ["O", "8i", 0.2411, 0.25, 0.0095]], "relaxed_in": "r²SCAN+U (U = 2.4 eV on Ni and 2.5 eV on Fe)", "starting_structure": "a calculated one from the Materials Project"}, "ground_state": {"method": "r²SCAN+U", "program": "our DFT code", "energy_above_hull_meV_per_atom": 0, "magnetic_order": "ferrimagnetic"}, "run_times": {"this_property": ["Our DFT code, r²SCAN+U single point with Bader charges (14 atoms, 300 k-points, spin-polarised): 25 s on 16 vCPUs (AMD EPYC)."]}}